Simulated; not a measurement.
{"material": "amorphous Mg₀.₉B₀.₁O₀.₇₆N₀.₁₉ on Ge", "family": "amorphous insulators on silicon, germanium and other cubic channels", "design": {"channel": "Ge", "host": "Mg", "guest": "B", "share": 0.1, "nitrogen": 0.2}, "what": "one periodic stack of amorphous Mg₀.₉B₀.₁O₀.₇₆N₀.₁₉ and Ge(001), with two interfaces", "formula": "Mg77B9Ge88N19O78", "method": "A stack is periodic, with two abrupt interfaces on Ge(001), and has no native oxide, interlayer, hydrogen or fixed charge. The insulator has just enough extra anions to take the electrons of the faces' cut bonds. The insulator was melted and quenched between the faces by the learned potential PET-MAD, with every mass set to 25 u, under restraints that keep the channel whole, its back bonds free of anions, the anions apart and the film unpolarised. Then r²SCAN relaxed it for up to about eight steps at one k-point, with the channel's inner planes held, and lined up the two sides by the potentials at their atoms. The insulator's edges are medians over 6 cells of the glass alone, which PET-MAD quenched and r²SCAN relaxed. They are from PBE0 with 1/ε∞ of exact exchange, in one snapshot of PET-MAD's zero-point and 300 K vibrations. The channel's edges are HSE06's at r²SCAN's lattice, with the valence edge raised as spin–orbit coupling raises r²SCAN's. The code is our DFT code, but for the channel's lattice and spin–orbit shift and the glass's ε∞, which are VASP's.", "check_against_measurements": {"summary": "This method failed its check, against internal photoemission from one group on 12 channels and photoemission from seven groups on silicon. Between channels, a change in the insulator's conduction edge over the channel's valence edge was 0.68 eV off (root mean square), where 0.5 was allowed and predicting no change gives 0.70. A change of insulator was 0.69 eV off for electrons, against 0.64, and 0.87 for holes, against 0.92. Without silica, both were about twice as far off as predicting no change. Against internal photoemission, the conduction edges of insulators other than silica lay 0.5 eV too low on silicon, on average, and 0.5 eV too high on germanium. Barriers for holes were 0.7 eV too high on average, and Al₂O₃'s and HfO₂'s on silicon 0.9 to 2.3 eV too high. Nine of the alloy channels weren't compared, SiGe among them. The channel's gap, which the barrier for electrons subtracts, is unchecked, as are the density, the permittivity and the bonds.", "properties": {}}, "caveats": ["The potential feels no long-range field, and it sets where the ions near the interface end up, and so the interface's dipole. Melting eight pairs again in r²SCAN moved their mean barriers by up to 0.7 eV, and the standard errors leave that out.", "A stack has a gap if r²SCAN gives it over 0.3 eV at its one k-point. The others are averaged in, and the mean is unsound if they are the majority.", "By our own rule, a cell is partly crystallised if its cations' strongest Bragg peak is over half a perfect crystal's. Glassy ones have 0.15 to 0.4 of it, and some lie between.", "The hybrid's gaps of these glasses can miss those of real films by about 2 eV either way. Silica's is 9.9 eV against a measured 8.9 (Afanas'ev and Stesmans, 2000)."], "this_stack": {"electron_barrier_ev": null, "hole_barrier_ev": null, "r2scan_gap_at_one_k_point_ev": 0.019}, "mean_of_all_stacks": {"electron_barrier_ev": null, "hole_barrier_ev": null, "percent_with_a_gap": 40.0}, "partly_crystallised": false, "strongest_bragg_peak_of_the_cations": 0.184, "mean_atom_of_the_channel_faces": {"bonds_to_insulator_anions": 1.875, "bonds_to_insulator_cations": 0.438, "bonds_along_the_face": 0.125, "share_with_under_four_bonds": 0.062}, "largest_force_left_ev_angstrom": 0.027, "quench_ps": 14.7, "structure_from_learned_potential": {"lattice_angstrom": [[11.361, 0.0, 0.0], [0.0, 11.361, 0.0], [0.0, 0.0, 32.547]], "sites_fractional": [["Ge", 0.9499, 0.9608, 0.4372], ["Ge", 0.2638, 0.2191, 0.4308], ["Ge", 0.9676, 0.4558, 0.4364], ["Ge", 0.2972, 0.7749, 0.4459], ["Ge", 0.505, 0.9823, 0.4557], ["Ge", 0.801, 0.3062, 0.4275], ["Ge", 0.5501, 0.55, 0.4356], ["Ge", 0.7582, 0.7409, 0.4247], ["Ge", 0.1269, 0.3634, 0.3938], ["Ge", 0.4028, 0.106, 0.3905], ["Ge", 0.1321, 0.8775, 0.3999], ["Ge", 0.3845, 0.635, 0.3942], ["Ge", 0.6322, 0.3873, 0.3898], ["Ge", 0.8727, 0.1245, 0.3929], ["Ge", 0.6198, 0.8833, 0.3933], ["Ge", 0.8927, 0.6109, 0.3884], ["Ge", 0.0017, 0.2454, 0.3487], ["Ge", 0.2513, 0.0, 0.3508], ["Ge", 0.0126, 0.7537, 0.3508], ["Ge", 0.2512, 0.5011, 0.3524], ["Ge", 0.5052, 0.253, 0.3492], ["Ge", 0.7463, 0.0029, 0.3493], ["Ge", 0.5014, 0.7561, 0.3486], ["Ge", 0.754, 0.5049, 0.3456], ["Ge", 0.125, 0.125, 0.3054], ["Ge", 0.375, 0.375, 0.3054], ["Ge", 0.125, 0.625, 0.3054], ["Ge", 0.375, 0.875, 0.3054], ["Ge", 0.625, 0.125, 0.3054], ["Ge", 0.875, 0.375, 0.3054], ["Ge", 0.625, 0.625, 0.3054], ["Ge", 0.875, 0.875, 0.3054], ["Ge", 0.0, 0.0, 0.2618], ["Ge", 0.25, 0.25, 0.2618], ["Ge", 0.0, 0.5, 0.2618], ["Ge", 0.25, 0.75, 0.2618], ["Ge", 0.5, 0.0, 0.2618], ["Ge", 0.75, 0.25, 0.2618], ["Ge", 0.5, 0.5, 0.2618], ["Ge", 0.75, 0.75, 0.2618], ["Ge", 0.125, 0.375, 0.2182], ["Ge", 0.375, 0.125, 0.2182], ["Ge", 0.125, 0.875, 0.2182], ["Ge", 0.375, 0.625, 0.2182], ["Ge", 0.625, 0.375, 0.2182], ["Ge", 0.875, 0.125, 0.2182], ["Ge", 0.625, 0.875, 0.2182], ["Ge", 0.875, 0.625, 0.2182], ["Ge", 0.0, 0.25, 0.1745], ["Ge", 0.25, 0.0, 0.1745], ["Ge", 0.0, 0.75, 0.1745], ["Ge", 0.25, 0.5, 0.1745], ["Ge", 0.5, 0.25, 0.1745], ["Ge", 0.75, 0.0, 0.1745], ["Ge", 0.5, 0.75, 0.1745], ["Ge", 0.75, 0.5, 0.1745], ["Ge", 0.125, 0.125, 0.1309], ["Ge", 0.375, 0.375, 0.1309], ["Ge", 0.125, 0.625, 0.1309], ["Ge", 0.375, 0.875, 0.1309], ["Ge", 0.625, 0.125, 0.1309], ["Ge", 0.875, 0.375, 0.1309], ["Ge", 0.625, 0.625, 0.1309], ["Ge", 0.875, 0.875, 0.1309], ["Ge", 0.0013, 0.0003, 0.0852], ["Ge", 0.2562, 0.2472, 0.0847], ["Ge", 0.0104, 0.4898, 0.0883], ["Ge", 0.2495, 0.7534, 0.0888], ["Ge", 0.51, 0.9957, 0.0856], ["Ge", 0.7498, 0.2522, 0.0841], ["Ge", 0.5083, 0.4887, 0.0857], ["Ge", 0.7576, 0.7459, 0.087], ["Ge", 0.1254, 0.3653, 0.0401], ["Ge", 0.3967, 0.1324, 0.0418], ["Ge", 0.1468, 0.8926, 0.0432], ["Ge", 0.3677, 0.6129, 0.0499], ["Ge", 0.6459, 0.3884, 0.0348], ["Ge", 0.8736, 0.1211, 0.0401], ["Ge", 0.6454, 0.8722, 0.0409], ["Ge", 0.8984, 0.6276, 0.0482], ["Ge", 0.9843, 0.2538, 0.995], ["Ge", 0.2964, 0.9943, 0.9965], ["Ge", 0.0386, 0.7423, 0.0075], ["Ge", 0.2315, 0.5192, 0.0009], ["Ge", 0.5459, 0.2253, 0.9943], ["Ge", 0.7529, 0.0062, 0.9888], ["Ge", 0.4905, 0.7463, 0.0123], ["Ge", 0.808, 0.5173, 0.9933], ["O", 0.1025, 0.2337, 0.5236], ["Mg", 0.6256, 0.6152, 0.7937], ["O", 0.4605, 0.9121, 0.8096], ["B", 0.3708, 0.9827, 0.8248], ["O", 0.4001, 0.7427, 0.5609], ["O", 0.5075, 0.7, 0.9592], ["Mg", 0.6484, 0.585, 0.5197], ["O", 0.1152, 0.6536, 0.6721], ["Mg", 0.5794, 0.6692, 0.5992], ["Mg", 0.046, 0.4853, 0.6982], ["Mg", 0.2939, 0.3433, 0.6211], ["N", 0.5789, 0.5456, 0.6871], ["Mg", 0.3674, 0.8056, 0.6166], ["N", 0.392, 0.8796, 0.475], ["O", 0.2061, 0.2007, 0.6381], ["O", 0.6197, 0.9639, 0.4965], ["Mg", 0.28, 0.1031, 0.7656], ["O", 0.3847, 0.063, 0.8557], ["Mg", 0.8376, 0.7841, 0.9317], ["O", 0.9709, 0.3341, 0.5928], ["O", 0.6347, 0.1035, 0.9755], ["B", 0.0146, 0.7945, 0.8637], ["B", 0.7663, 0.38, 0.5045], ["O", 0.7122, 0.0446, 0.628], ["N", 0.7944, 0.4726, 0.5268], ["Mg", 0.7475, 0.8552, 0.5075], ["Mg", 0.1429, 0.0618, 0.5075], ["Mg", 0.2007, 0.2535, 0.6963], ["Mg", 0.2114, 0.5777, 0.7686], ["O", 0.261, 0.9725, 0.806], ["Mg", 0.7097, 0.9994, 0.8812], ["Mg", 0.6687, 0.1401, 0.5083], ["Mg", 0.2805, 0.9828, 0.6843], ["O", 0.8559, 0.0886, 0.8565], ["Mg", 0.4802, 0.088, 0.91], ["O", 0.4924, 0.6675, 0.827], ["Mg", 0.3945, 0.6135, 0.919], ["O", 0.1092, 0.8428, 0.7329], ["Mg", 0.4097, 0.7516, 0.7759], ["N", 0.6653, 0.0051, 0.7316], ["Mg", 0.856, 0.5464, 0.8742], ["O", 0.1261, 0.7683, 0.8849], ["Mg", 0.626, 0.3423, 0.8998], ["O", 0.0382, 0.6956, 0.4959], ["Mg", 0.0001, 0.8555, 0.5144], ["Mg", 0.5257, 0.8192, 0.8589], ["O", 0.4919, 0.1323, 0.4762], ["N", 0.2585, 0.6797, 0.4902], ["Mg", 0.8813, 0.9776, 0.8051], ["Mg", 0.3865, 0.5148, 0.6877], ["Mg", 0.438, 0.1146, 0.5376], ["O", 0.7909, 0.5869, 0.8146], ["O", 0.8452, 0.8303, 0.7703], ["Mg", 0.5054, 0.7182, 0.6976], ["O", 0.7393, 0.6155, 0.6112], ["Mg", 0.2904, 0.8366, 0.5295], ["O", 0.2353, 0.9195, 0.6313], ["O", 0.3746, 0.8645, 0.7172], ["O", 0.3629, 0.783, 0.8944], ["O", 0.0348, 0.5779, 0.7532], ["O", 0.8172, 0.3948, 0.7357], ["N", 0.658, 0.2466, 0.8071], ["Mg", 0.1821, 0.4419, 0.8986], ["Mg", 0.4583, 0.2227, 0.6823], ["Mg", 0.6205, 0.1722, 0.7505], ["Mg", 0.1487, 0.8447, 0.7912], ["O", 0.1127, 0.0487, 0.8853], ["N", 0.4951, 0.3087, 0.845], ["N", 0.016, 0.2077, 0.9437], ["O", 0.7886, 0.1342, 0.551], ["O", 0.2968, 0.4877, 0.9529], ["Mg", 0.9287, 0.3575, 0.9208], ["O", 0.8655, 0.8676, 0.5495], ["O", 0.2356, 0.3488, 0.5617], ["Mg", 0.8303, 0.2566, 0.8367], ["O", 0.9969, 0.0766, 0.594], ["B", 0.2072, 0.5946, 0.6509], ["Mg", 0.1782, 0.3822, 0.4988], ["Mg", 0.3163, 0.069, 0.6102], ["N", 0.8552, 0.7404, 0.6855], ["Mg", 0.1268, 0.3416, 0.7888], ["O", 0.6233, 0.2783, 0.6997], ["O", 0.2688, 0.1398, 0.5518], ["O", 0.251, 0.7156, 0.8001], ["Mg", 0.833, 0.7575, 0.825], ["Mg", 0.1833, 0.1566, 0.924], ["Mg", 0.8377, 0.4637, 0.598], ["O", 0.0874, 0.3393, 0.7284], ["O", 0.1438, 0.9105, 0.5415], ["O", 0.1324, 0.5293, 0.522], ["Mg", 0.8431, 0.0008, 0.5875], ["O", 0.5018, 0.2547, 0.9423], ["O", 0.5308, 0.7952, 0.6414], ["O", 0.1284, 0.6282, 0.9809], ["Mg", 0.9665, 0.6474, 0.641], ["O", 0.9486, 0.8272, 0.625], ["N", 0.5455, 0.4426, 0.783], ["Mg", 0.0375, 0.0024, 0.7244], ["Mg", 0.6286, 0.9021, 0.7851], ["O", 0.5278, 0.486, 0.9127], ["O", 0.5526, 0.2467, 0.5414], ["N", 0.915, 0.7253, 0.8795], ["Mg", 0.3931, 0.3486, 0.7594], ["N", 0.308, 0.0223, 0.9424], ["Mg", 0.9478, 0.2028, 0.5543], ["O", 0.9071, 0.1981, 0.6831], ["Mg", 0.5243, 0.8601, 0.5409], ["O", 0.6185, 0.1534, 0.877], ["Mg", 0.0933, 0.0708, 0.8257], ["Mg", 0.0358, 0.6563, 0.9227], ["Mg", 0.5524, 0.3785, 0.5782], ["Mg", 0.2626, 0.6953, 0.857], ["Mg", 0.9516, 0.0652, 0.9069], ["O", 0.3148, 0.3188, 0.4704], ["O", 0.8081, 0.9647, 0.9381], ["Mg", 0.4861, 0.3127, 0.4867], ["O", 0.9839, 0.793, 0.9612], ["N", 0.6614, 0.6492, 0.4567], ["Mg", 0.4395, 0.8646, 0.9384], ["O", 0.9791, 0.0876, 0.773], ["B", 0.5713, 0.347, 0.8087], ["O", 0.9128, 0.9503, 0.684], ["Mg", 0.8213, 0.3436, 0.6772], ["O", 0.5263, 0.5365, 0.5626], ["O", 0.1925, 0.1001, 0.452], ["Mg", 0.624, 0.589, 0.942], ["O", 0.5606, 0.9322, 0.906], ["Mg", 0.9423, 0.2512, 0.7462], ["Mg", 0.3979, 0.5983, 0.5282], ["O", 0.3419, 0.6286, 0.7306], ["O", 0.4325, 0.0592, 0.6646], ["Mg", 0.7456, 0.8385, 0.7228], ["O", 0.5936, 0.7549, 0.7512], ["O", 0.5006, 0.4911, 0.484], ["Mg", 0.0915, 0.4603, 0.5877], ["N", 0.8472, 0.8446, 0.4545], ["Mg", 0.7479, 0.6028, 0.6702], ["Mg", 0.9529, 0.5611, 0.5221], ["Mg", 0.6882, 0.1881, 0.5954], ["Mg", 0.3249, 0.2296, 0.847], ["N", 0.7931, 0.6031, 0.9467], ["O", 0.3494, 0.3482, 0.7017], ["O", 0.3911, 0.8618, 0.9963], ["O", 0.0212, 0.4916, 0.9009], ["O", 0.1887, 0.0889, 0.7165], ["B", 0.1436, 0.6391, 0.5015], ["O", 0.4386, 0.1593, 0.7479], ["O", 0.4628, 0.32, 0.6261], ["Mg", 0.5539, 0.9685, 0.6287], ["B", 0.9046, 0.8409, 0.6655], ["N", 0.1908, 0.4768, 0.64], ["Mg", 0.4145, 0.5043, 0.8286], ["O", 0.9635, 0.5952, 0.5815], ["Mg", 0.6476, 0.4282, 0.7328], ["O", 0.2769, 0.434, 0.7934], ["O", 0.8838, 0.3806, 0.9797], ["N", 0.734, 0.2903, 0.4793], ["O", 0.2052, 0.2001, 0.8067], ["O", 0.7925, 0.3715, 0.884], ["B", 0.588, 0.2166, 0.8433], ["O", 0.2625, 0.2899, 0.8984], ["O", 0.6985, 0.8717, 0.8382], ["Mg", 0.2381, 0.7515, 0.704], ["Mg", 0.2177, 0.9163, 0.8982], ["Mg", 0.4908, 0.9939, 0.7185], ["Mg", 0.8977, 0.4862, 0.7792], ["O", 0.7078, 0.3493, 0.6154], ["Mg", 0.9683, 0.7379, 0.7379], ["Mg", 0.5898, 0.3965, 0.6554], ["O", 0.3128, 0.6595, 0.6494], ["O", 0.9885, 0.0107, 0.4861], ["N", 0.0127, 0.8745, 0.8303], ["Mg", 0.0865, 0.9295, 0.6002], ["O", 0.3039, 0.5386, 0.8745], ["N", 0.4529, 0.9842, 0.5771], ["Mg", 0.0238, 0.2037, 0.6336], ["Mg", 0.8276, 0.7309, 0.5815], ["O", 0.957, 0.3377, 0.8046], ["Mg", 0.3962, 0.3747, 0.9213], ["B", 0.2024, 0.2392, 0.549], ["O", 0.8982, 0.493, 0.6611], ["Mg", 0.7837, 0.0699, 0.6839], ["O", 0.6587, 0.7469, 0.545]]}, "structure_after_r2scan": {"lattice_angstrom": [[11.361, 0.0, 0.0], [0.0, 11.361, 0.0], [0.0, 0.0, 32.547]], "sites_fractional": [["Ge", 0.936, 0.9608, 0.4391], ["Ge", 0.2543, 0.2175, 0.4375], ["Ge", 0.9581, 0.4535, 0.4403], ["Ge", 0.2835, 0.7738, 0.4486], ["Ge", 0.4932, 0.9779, 0.4587], ["Ge", 0.7906, 0.3061, 0.4309], ["Ge", 0.5443, 0.5519, 0.4373], ["Ge", 0.7497, 0.7394, 0.4259], ["Ge", 0.1203, 0.3641, 0.3955], ["Ge", 0.3874, 0.1167, 0.39], ["Ge", 0.1233, 0.8763, 0.401], ["Ge", 0.3767, 0.6353, 0.3955], ["Ge", 0.6274, 0.3881, 0.3903], ["Ge", 0.8646, 0.1266, 0.3939], ["Ge", 0.6082, 0.8875, 0.3935], ["Ge", 0.8887, 0.6068, 0.3893], ["Ge", 0.9996, 0.2443, 0.3496], ["Ge", 0.2464, 0.9958, 0.351], ["Ge", 0.008, 0.7515, 0.3513], ["Ge", 0.2484, 0.4983, 0.3529], ["Ge", 0.5037, 0.2529, 0.349], ["Ge", 0.7434, 0.0014, 0.3497], ["Ge", 0.4968, 0.753, 0.349], ["Ge", 0.7517, 0.5033, 0.346], ["Ge", 0.125, 0.125, 0.3054], ["Ge", 0.375, 0.375, 0.3054], ["Ge", 0.125, 0.625, 0.3054], ["Ge", 0.375, 0.875, 0.3054], ["Ge", 0.625, 0.125, 0.3054], ["Ge", 0.875, 0.375, 0.3054], ["Ge", 0.625, 0.625, 0.3054], ["Ge", 0.875, 0.875, 0.3054], ["Ge", 0.0, 0.0, 0.2618], ["Ge", 0.25, 0.25, 0.2618], ["Ge", 0.0, 0.5, 0.2618], ["Ge", 0.25, 0.75, 0.2618], ["Ge", 0.5, 0.0, 0.2618], ["Ge", 0.75, 0.25, 0.2618], ["Ge", 0.5, 0.5, 0.2618], ["Ge", 0.75, 0.75, 0.2618], ["Ge", 0.125, 0.375, 0.2182], ["Ge", 0.375, 0.125, 0.2182], ["Ge", 0.125, 0.875, 0.2182], ["Ge", 0.375, 0.625, 0.2182], ["Ge", 0.625, 0.375, 0.2182], ["Ge", 0.875, 0.125, 0.2182], ["Ge", 0.625, 0.875, 0.2182], ["Ge", 0.875, 0.625, 0.2182], ["Ge", 0.0, 0.25, 0.1745], ["Ge", 0.25, 0.0, 0.1745], ["Ge", 0.0, 0.75, 0.1745], ["Ge", 0.25, 0.5, 0.1745], ["Ge", 0.5, 0.25, 0.1745], ["Ge", 0.75, 0.0, 0.1745], ["Ge", 0.5, 0.75, 0.1745], ["Ge", 0.75, 0.5, 0.1745], ["Ge", 0.125, 0.125, 0.1309], ["Ge", 0.375, 0.375, 0.1309], ["Ge", 0.125, 0.625, 0.1309], ["Ge", 0.375, 0.875, 0.1309], ["Ge", 0.625, 0.125, 0.1309], ["Ge", 0.875, 0.375, 0.1309], ["Ge", 0.625, 0.625, 0.1309], ["Ge", 0.875, 0.875, 0.1309], ["Ge", 0.9984, 0.0017, 0.0866], ["Ge", 0.2522, 0.2503, 0.086], ["Ge", 0.0071, 0.4916, 0.0893], ["Ge", 0.2467, 0.7548, 0.0893], ["Ge", 0.506, 0.9973, 0.0863], ["Ge", 0.7453, 0.2534, 0.085], ["Ge", 0.5028, 0.4921, 0.0865], ["Ge", 0.7533, 0.7494, 0.0882], ["Ge", 0.1175, 0.3647, 0.0411], ["Ge", 0.3855, 0.1298, 0.0436], ["Ge", 0.1359, 0.8887, 0.044], ["Ge", 0.3605, 0.6132, 0.0499], ["Ge", 0.6346, 0.3879, 0.0363], ["Ge", 0.8683, 0.1214, 0.0423], ["Ge", 0.6366, 0.8709, 0.0412], ["Ge", 0.8879, 0.6254, 0.0505], ["Ge", 0.9707, 0.2573, 0.9971], ["Ge", 0.2801, 0.9949, 0.9991], ["Ge", 0.0231, 0.7403, 0.0092], ["Ge", 0.2185, 0.5202, 0.0026], ["Ge", 0.5285, 0.2275, 0.997], ["Ge", 0.7393, 0.0118, 0.9925], ["Ge", 0.4791, 0.7496, 0.0131], ["Ge", 0.7906, 0.5168, 0.9975], ["O", 0.0737, 0.2326, 0.5277], ["Mg", 0.5897, 0.6103, 0.7959], ["O", 0.4246, 0.9082, 0.8135], ["B", 0.3353, 0.9807, 0.8276], ["O", 0.3769, 0.7403, 0.5644], ["O", 0.4888, 0.7022, 0.9599], ["Mg", 0.6237, 0.5786, 0.5226], ["O", 0.0784, 0.6524, 0.6755], ["Mg", 0.5477, 0.6661, 0.601], ["Mg", 0.0148, 0.4791, 0.7], ["Mg", 0.2596, 0.3377, 0.6266], ["N", 0.545, 0.5393, 0.6897], ["Mg", 0.3336, 0.7957, 0.6203], ["N", 0.3805, 0.8754, 0.4775], ["O", 0.1726, 0.1939, 0.6418], ["O", 0.6058, 0.9577, 0.4983], ["Mg", 0.2437, 0.0994, 0.7683], ["O", 0.3505, 0.0623, 0.8581], ["Mg", 0.8141, 0.7834, 0.9354], ["O", 0.938, 0.3255, 0.5982], ["O", 0.631, 0.1177, 0.9792], ["B", 0.9843, 0.7917, 0.8663], ["B", 0.7456, 0.3787, 0.5065], ["O", 0.6783, 0.0399, 0.6297], ["N", 0.7727, 0.4693, 0.53], ["Mg", 0.726, 0.8406, 0.5077], ["Mg", 0.12, 0.0621, 0.5126], ["Mg", 0.1643, 0.2487, 0.6997], ["Mg", 0.1784, 0.5736, 0.7709], ["O", 0.2253, 0.9692, 0.8093], ["Mg", 0.6806, 0.0017, 0.8835], ["Mg", 0.6489, 0.1345, 0.5101], ["Mg", 0.2447, 0.98, 0.687], ["O", 0.827, 0.089, 0.8603], ["Mg", 0.4473, 0.0872, 0.9108], ["O", 0.4605, 0.6658, 0.8311], ["Mg", 0.3744, 0.6104, 0.9205], ["O", 0.0769, 0.84, 0.735], ["Mg", 0.374, 0.7505, 0.7772], ["N", 0.6326, 0.0012, 0.7359], ["Mg", 0.8335, 0.5389, 0.8735], ["O", 0.0964, 0.7666, 0.8865], ["Mg", 0.6018, 0.3391, 0.9036], ["O", 0.0176, 0.6936, 0.4987], ["Mg", 0.9785, 0.8536, 0.516], ["Mg", 0.4947, 0.8183, 0.8615], ["O", 0.4788, 0.1282, 0.4779], ["N", 0.2388, 0.6829, 0.4925], ["Mg", 0.8415, 0.9761, 0.8082], ["Mg", 0.3504, 0.5109, 0.6895], ["Mg", 0.4082, 0.1169, 0.5386], ["O", 0.7565, 0.5817, 0.8173], ["O", 0.8292, 0.8226, 0.774], ["Mg", 0.4785, 0.7114, 0.7002], ["O", 0.709, 0.6114, 0.6134], ["Mg", 0.271, 0.8417, 0.5332], ["O", 0.2047, 0.9134, 0.6339], ["O", 0.3401, 0.8623, 0.7212], ["O", 0.3332, 0.7816, 0.8977], ["O", 0.0031, 0.5714, 0.7561], ["O", 0.7818, 0.3876, 0.7379], ["N", 0.6241, 0.2451, 0.8104], ["Mg", 0.157, 0.4386, 0.9007], ["Mg", 0.4224, 0.2172, 0.6849], ["Mg", 0.5854, 0.1683, 0.7539], ["Mg", 0.1157, 0.8416, 0.7929], ["O", 0.0816, 0.0418, 0.8879], ["N", 0.4633, 0.3092, 0.8498], ["N", 0.9926, 0.2072, 0.9458], ["O", 0.7625, 0.1291, 0.5537], ["O", 0.2778, 0.4843, 0.9546], ["Mg", 0.904, 0.3564, 0.9234], ["O", 0.8415, 0.8607, 0.5503], ["O", 0.2012, 0.3473, 0.5679], ["Mg", 0.7976, 0.2551, 0.8392], ["O", 0.9672, 0.0689, 0.597], ["B", 0.1703, 0.5915, 0.6549], ["Mg", 0.1612, 0.3789, 0.5042], ["Mg", 0.286, 0.0638, 0.6122], ["N", 0.8192, 0.7346, 0.6889], ["Mg", 0.091, 0.339, 0.7911], ["O", 0.5843, 0.2722, 0.7034], ["O", 0.2405, 0.1404, 0.5563], ["O", 0.2168, 0.7119, 0.803], ["Mg", 0.7947, 0.7512, 0.8271], ["Mg", 0.1571, 0.1522, 0.9253], ["Mg", 0.8053, 0.4583, 0.6002], ["O", 0.0507, 0.3337, 0.7315], ["O", 0.1205, 0.9082, 0.5449], ["O", 0.1178, 0.53, 0.5241], ["Mg", 0.8129, 0.9931, 0.5895], ["O", 0.4755, 0.2519, 0.946], ["O", 0.4976, 0.7915, 0.6443], ["O", 0.1137, 0.6279, 0.9831], ["Mg", 0.9307, 0.6445, 0.6438], ["O", 0.9082, 0.8244, 0.6277], ["N", 0.5105, 0.4396, 0.7861], ["Mg", 0.9986, 0.9984, 0.7272], ["Mg", 0.5857, 0.9032, 0.7877], ["O", 0.5071, 0.4833, 0.9169], ["O", 0.5305, 0.2426, 0.5443], ["N", 0.8851, 0.7222, 0.8813], ["Mg", 0.3597, 0.3449, 0.7612], ["N", 0.2825, 0.0192, 0.9447], ["Mg", 0.9191, 0.1985, 0.558], ["O", 0.8728, 0.1911, 0.6863], ["Mg", 0.5024, 0.8578, 0.5424], ["O", 0.5891, 0.1541, 0.8806], ["Mg", 0.0553, 0.0718, 0.8282], ["Mg", 0.0103, 0.6527, 0.9247], ["Mg", 0.5173, 0.3736, 0.5816], ["Mg", 0.2359, 0.6924, 0.8595], ["Mg", 0.9229, 0.0654, 0.9102], ["O", 0.3037, 0.3162, 0.4775], ["O", 0.7876, 0.9651, 0.9419], ["Mg", 0.4808, 0.3127, 0.4884], ["O", 0.9638, 0.7894, 0.9633], ["N", 0.6532, 0.652, 0.4593], ["Mg", 0.414, 0.8636, 0.9404], ["O", 0.9409, 0.085, 0.7764], ["B", 0.5368, 0.3448, 0.812], ["O", 0.8719, 0.9443, 0.688], ["Mg", 0.7905, 0.3385, 0.6784], ["O", 0.4967, 0.5308, 0.5643], ["O", 0.1884, 0.098, 0.4596], ["Mg", 0.6052, 0.5877, 0.9441], ["O", 0.5336, 0.9329, 0.9082], ["Mg", 0.905, 0.2463, 0.7482], ["Mg", 0.3699, 0.5979, 0.5308], ["O", 0.3091, 0.6246, 0.7334], ["O", 0.3992, 0.0536, 0.6666], ["Mg", 0.7196, 0.8377, 0.728], ["O", 0.5619, 0.7512, 0.7553], ["O", 0.4926, 0.4908, 0.4847], ["Mg", 0.0576, 0.4514, 0.5951], ["N", 0.8353, 0.844, 0.456], ["Mg", 0.7136, 0.5966, 0.6724], ["Mg", 0.9349, 0.5578, 0.5255], ["Mg", 0.6572, 0.1845, 0.5964], ["Mg", 0.2925, 0.2298, 0.848], ["N", 0.7727, 0.6052, 0.952], ["O", 0.314, 0.3427, 0.7043], ["O", 0.3824, 0.8684, 0.9995], ["O", 0.9965, 0.4898, 0.9032], ["O", 0.1513, 0.0841, 0.7198], ["B", 0.1242, 0.6389, 0.5034], ["O", 0.403, 0.1537, 0.7517], ["O", 0.4282, 0.3142, 0.629], ["Mg", 0.5204, 0.9636, 0.63], ["B", 0.8651, 0.8361, 0.6684], ["N", 0.1577, 0.4711, 0.647], ["Mg", 0.3818, 0.5018, 0.8296], ["O", 0.9378, 0.5877, 0.585], ["Mg", 0.6129, 0.4225, 0.7354], ["O", 0.2434, 0.4295, 0.7964], ["O", 0.8725, 0.3843, 0.9833], ["N", 0.7111, 0.2895, 0.4811], ["O", 0.1684, 0.1973, 0.8096], ["O", 0.7662, 0.3701, 0.8878], ["B", 0.5563, 0.217, 0.847], ["O", 0.2356, 0.2862, 0.9008], ["O", 0.6716, 0.8777, 0.8388], ["Mg", 0.2061, 0.7488, 0.7059], ["Mg", 0.1907, 0.9128, 0.9004], ["Mg", 0.458, 0.9898, 0.72], ["Mg", 0.8628, 0.4816, 0.7802], ["O", 0.6755, 0.3442, 0.619], ["Mg", 0.9415, 0.7289, 0.7381], ["Mg", 0.5558, 0.3886, 0.6586], ["O", 0.2759, 0.6565, 0.6525], ["O", 0.9721, 0.0104, 0.4881], ["N", 0.9823, 0.8767, 0.8342], ["Mg", 0.0552, 0.9216, 0.6028], ["O", 0.2789, 0.5357, 0.8773], ["N", 0.4231, 0.9818, 0.5771], ["Mg", 0.991, 0.1932, 0.6375], ["Mg", 0.7971, 0.7264, 0.5831], ["O", 0.923, 0.338, 0.8084], ["Mg", 0.3738, 0.3715, 0.9204], ["B", 0.1709, 0.2379, 0.5544], ["O", 0.8661, 0.4887, 0.6638], ["Mg", 0.7459, 0.0659, 0.686], ["O", 0.6329, 0.7415, 0.5472]]}, "definitions": "The barrier for holes is the channel's valence edge less the insulator's, and that for electrons is the insulator's conduction edge less the channel's. By our own rule, the glass's valence edge passes over one filled level for every 20 anions, which in oxides usually puts it 0.2 to 0.7 eV under the highest, and with nitrogen can put it further. Its conduction edge passes over up to as many empty levels that are spread over fewer than ten atoms.", "notes_on_the_results": {"why_null": "Most of this design's stacks have no gap, so charge can cross their interfaces and pin the line-up. The mean barriers are left null, as are those of each stack with no gap."}, "run_times": ["r²SCAN and HSE06 on the channel's crystal in our DFT code (8 atoms): 44 s on 16 vCPUs (Intel Xeon).", "melt, quench and vibrations of the glass with PET-MAD, 6 runs (135 atoms): 2,347 to 3,292 s each on 4 vCPUs (AMD EPYC, Intel Xeon).", "r²SCAN relaxation of the glass in our DFT code, 6 runs (135 atoms): 125 to 458 s each on 16 vCPUs (AMD EPYC, Intel Xeon).", "levels of the glass in our DFT code, once with HSE06 and twice with dielectric-dependent PBE0, 6 runs (135 atoms): 341 to 858 s each on 16 vCPUs (AMD EPYC, Intel Xeon).", "melt and quench of the insulator on the channel with PET-MAD, 10 runs (271 atoms): 1,318 to 2,472 s each on 16 vCPUs (AMD EPYC).", "r²SCAN relaxation of the stack in our DFT code, 10 runs (271 atoms): 247 to 940 s each on 16 vCPUs (AMD EPYC, Intel Xeon)."]}